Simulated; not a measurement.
{"formula": "Ca3Ta2O8", "space_group": "Cmce", "property": "orbital make-up of the electronic states", "method": {"name": "r²SCAN, with Löwdin's projections of the states", "program": "our DFT code", "known_error": "In our tests on 61 crystals, our DFT code and VASP agreed within 0.05 eV on a centre and 1 point on a share nine times in ten, but another choice of orbitals often changes a share by 10 to 60% of itself, and typically moves a centre by 0.1 eV, or by 0.3 for an early metal's d and 0.7 for a metal's p."}, "notes": ["Our DFT code projects the states on free atoms' orbitals, made orthogonal by Löwdin's method, and our own script averages over energy, so counts and shares are approximate.", "A shell's centre is the mean energy of the middle 80% of its filled states, over all its element's atoms, and its marks are the means around their 10% and 90% points. Its count includes its share of the bonds, so a formally empty shell has one too.", "What a shell has below the lowest energy that is counted, as in the 2s bands of N, O and F, is left out, so its count can be short.", "Energies are from the valence-band top, and states are counted down to −12 eV. A shell may have gaps between its marks, so its centre is a mean and needn't be a level. Weight in a distant band can pull a mark far out, and the centre too.", "The shares of the highest filled and the lowest empty state are means over any states that are degenerate with them. Those within 0.3 eV can differ, since a flatter band nearby can outweigh that state.", "The empty d shell of Ca is projected on for the shares, and not for the counts.", "The d shell of Ca is wide enough to take in part of the neighbours' states, so its weight in the filled states can be too high.", "These states are calculated without spin–orbit coupling, which would split Ta 5d.", "The remaining notes are on the crystal's structure and ground state.", "In a wide-gap oxide of Ti, V, Nb, Ta, Mo or W, the gap in r²SCAN is typically 0 to 15% below the measured edge of absorption, by our tests."], "caution": "Some of these results are doubtful; see the notes after them.", "structure": {"cell": {"a": 6.791, "b": 12.611, "c": 9.216}, "sites": [["Ca", "4a", 0, 0, 0], ["Ca", "8e", 0.25, 0.142, 0.25], ["Ta", "8f", 0, 0.1148, 0.6179], ["O", "8f", 0, 0.0024, 0.252], ["O", "8f", 0, 0.2406, 0.7211], ["O", "16g", 0.2209, 0.114, 0.5015]], "relaxed_in": "r²SCAN", "starting_structure": "a calculated one from the Alexandria database"}, "values": {"filled_shells": {"Ta 5d": {"electrons_per_atom": 2.5, "centre_eV": -2.76, "lower_mark_eV": -3.3, "upper_mark_eV": -2.0}, "O 2p": {"electrons_per_atom": 5.0, "centre_eV": -1.7, "lower_mark_eV": -3.1, "upper_mark_eV": -0.4}}, "shares_within_0.3_eV_of_the_valence_band_top_percent": {"O 2p": 95, "Ta 5d": 2, "Ca 3d": 1, "the rest": 2}, "shares_within_0.3_eV_of_the_conduction_band_bottom_percent": {"Ta 5d": 9, "Ca 3d": 7, "O 2p": 4, "the rest": 81}, "shares_of_the_highest_filled_state_percent": {"O 2p": 97, "Ta 5d": 1, "the rest": 2}, "shares_of_the_lowest_empty_state_percent": {"Ca 3d": 3, "Ta 5d": 3, "O 2p": 1, "the rest": 93}}, "ground_state": {"method": "r²SCAN", "program": "our DFT code", "energy_above_hull_meV_per_atom": 95, "magnetic_order": "none"}, "notes_on_the_results": {"notes": ["The rest of the states lies in shells that aren't named, such as most elements' outer s, or in no orbital, as between the atoms. At the conduction-band bottom it is so large that the named shells are a poor description. Most metals' empty p shells aren't projected on, so their neighbours' counts and shares take in part of that weight.", "The remaining notes are on the crystal's structure and ground state.", "Another structure of this formula, one from the Materials Project in space group I4_1/a, lies 70 meV per atom below the crystal."]}, "run_times": {"this_property": ["Our DFT code, r²SCAN single point with density of states, 2 runs (26 atoms, 75 k-points, 600-point k-mesh for the density of states): 60 to 62 s each on 16 vCPUs (AMD EPYC).", "Of these, the runs added for the analysis of the shells (methods run: r²SCAN) used 17 vCPU-minutes.", "Of these, the runs added for the analysis of the band edges (methods run: r²SCAN) used 16 vCPU-minutes.", "A calculation may also rest on runs that weren't added for it."]}}